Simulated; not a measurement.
{"formula": "Co7Ni3", "space_group": "Amm2", "property": "Bader charges", "method": {"name": "r²SCAN, with Bader's analysis of the density", "program": "our DFT code", "known_error": "In our tests on over 100 crystals, our DFT code's and VASP's mean charges of an element differed by 0.01 e in the median, and by about 0.3 e at most, in perchlorates, where our DFT code's match a calculation with all the electrons."}, "notes": ["Sites are numbered by element in the order of the structure's list, and are given only where an element's atoms differ by 0.05 e or more.", "A Bader charge is not an oxidation state: in a salt it's usually smaller, and in an alloy it also counts how the atoms share the space.", "Our own script averages the atoms' charges, and gives any maximum of the density on a bond between two like atoms of a non-metal or metalloid to those atoms.", "Electrons between the atoms, as in an electride, count as an atom's unless the density has a maximum there.", "The remaining notes are on the crystal's structure and ground state.", "r²SCAN puts the magnetic metals Cr, Fe and Co too low in energy beside many of their compounds, so one that has been made can seem unstable, most of all where that element is among its competing phases.", "r²SCAN can give a metal moments that are too large, or that the real one lacks, and can choose the wrong order."], "structure": {"cell": {"a": 3.536, "b": 3.542, "c": 17.067}, "sites": [["Co", "2a", 0, 0, 0], ["Co", "2a", 0, 0, 0.2009], ["Co", "2a", 0, 0, 0.4008], ["Co", "2a", 0, 0, 0.6006], ["Co", "2b", 0.5, 0, 0.0999], ["Co", "2b", 0.5, 0, 0.3013], ["Co", "2b", 0.5, 0, 0.7013], ["Ni", "2a", 0, 0, 0.8019], ["Ni", "2b", 0.5, 0, 0.4995], ["Ni", "2b", 0.5, 0, 0.9006]], "relaxed_in": "r²SCAN", "starting_structure": "a calculated one from the Alexandria database"}, "values": {"mean_charges_e": {"Co": 0.07, "Ni": -0.17}, "charges_of_unlike_sites_e": {"Co1": 0.1, "Co2": 0.05, "Co3": 0.14, "Co4": 0.03, "Co5": 0.04, "Co6": 0.1, "Co7": 0.02}, "mean_basin_volumes_Å3": {"Co": 10.6, "Ni": 10.8}}, "ground_state": {"method": "r²SCAN", "program": "our DFT code", "energy_above_hull_meV_per_atom": 22, "magnetic_order": "ferromagnetic"}, "run_times": {"this_property": ["Our DFT code, r²SCAN single point with Bader charges (10 atoms, 800 k-points, spin-polarised): 99 s on 16 vCPUs (AMD EPYC)."]}}